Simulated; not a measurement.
{"formula": "LaZnAsO", "space_group": "P4/nmm", "property": "self-trapping of a carrier as a small polaron", "of": {"carrier": "hole"}, "method": {"name": "r²SCAN supercell at one k-point, searched from several distortions in PBEsol, with the carrier's self-interaction avoided by taking its energy from an orbital of the distorted, neutral cell and its forces from a run with a twentieth of it", "program": "VASP 6.6.1, with our DFT code for the permittivities", "known_error": "In 34 cases in oxides and halides, of which only three were free holes, it agreed with measurement on whether a carrier traps itself."}, "notes": ["A starting distortion around a single atom was calculated for As and O, and for no other element. The valence-band top is mixed with Zn's 3d levels, which r²SCAN puts too high. That favours a free hole, so a hole that would trap itself may have been missed."], "structure": {"origin_choice": 2, "cell": {"a": 4.09, "c": 9.109}, "sites": [["La", "2c", 0.25, 0.25, 0.3662], ["Zn", "2a", 0.75, 0.25, 0], ["As", "2c", 0.25, 0.25, 0.8314], ["O", "2b", 0.75, 0.25, 0.5]], "relaxed_in": "r²SCAN", "starting_structure": "a calculated one from the Materials Project"}, "values": {"trapping_energy_eV": 0.0}, "ground_state": {"method": "r²SCAN", "program": "our DFT code", "energy_above_hull_meV_per_atom": 0, "magnetic_order": "none"}, "notes_on_the_results": {"notes": ["The supercell has 64 atoms, and its images lie 11.6 Å apart. In that cell, at one mean-value k-point, away from Γ, VASP relaxed three starting distortions with PBEsol, in which none bound the hole, and then the likeliest of them with r²SCAN. In r²SCAN, at that k-point, the undistorted cell's highest filled orbital is 70% on As, 16% on Zn and 8% on La, counting only what lies within spheres about the atoms.", "No self-trapped hole was found. From the likeliest starting structure it spread too far to count as localised in both functionals, even when the forces that it exerts on the atoms were artificially increased. So the trapping energy is given as 0. A large polaron, wider than the cell, isn't ruled out.", "The remaining notes are on the crystal's structure and ground state.", "At its size, the gap in r²SCAN is typically 20 to 40% too narrow, by our tests, and can be under half the real one."]}, "run_times": {"this_property": ["Our DFT code, r²SCAN single point (8 atoms, 64 k-points): 7 s on 4 vCPUs (AMD EPYC).", "Our DFT code, r²SCAN DFPT Γ-point phonons, permittivity and Born charges with their ground state (8 atoms, 144 k-points, 1,152-point k-mesh for the density and further k-points of its own for the field's response): 57 s on 16 vCPUs (AMD EPYC)."]}}